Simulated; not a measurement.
{"material": "amorphous Ti₀.₈Si₀.₂O₂ on SiGe", "family": "amorphous insulators on silicon, germanium and other cubic channels", "design": {"channel": "SiGe", "host": "Ti", "guest": "Si", "share": 0.2, "nitrogen": 0}, "what": "one cell of amorphous Ti₀.₈Si₀.₂O₂", "formula": "Ti28O70Si7", "method": "Quenched from the melt with the learned potential PET-MAD, which also gave the vibrations, and relaxed with its cell in r²SCAN (our DFT code). The gap with vibrations is from one snapshot, so its difference from the gap at rest is noisy. A gap is at Γ. It passes over one filled level for every 20 anions, and up to as many empty ones that are spread over fewer than ten atoms. The number of empty levels that are passed over is 0 in r²SCAN, 0 in HSE06, and in dielectric-dependent PBE0 0 at rest and 2 in the snapshot. So those four gaps may not all end on the same level. With no empty level passed over in each, and the same filled ones, the gaps would be 3.66, 4.88, 6.08 and 5.66 eV. Our DFT code is version 0.2.0, and VASP is version 6.6.1, in our patched build r10. PET-MAD gives forces in two ways, as the gradient of its energy and by a quicker direct prediction, which needn't agree with it. This cell was quenched with the gradient, and the glasses in the method's own check against measurements with the direct forces. The optical permittivity is from r²SCAN in VASP.", "check_against_measurements": {"summary": "This method failed its check, against internal photoemission from one group on 12 channels and photoemission from seven groups on silicon. Between channels, a change in the insulator's conduction edge over the channel's valence edge was 0.68 eV off (root mean square), where 0.5 was allowed and predicting no change gives 0.70. A change of insulator was 0.69 eV off for electrons, against 0.64, and 0.87 for holes, against 0.92. Without silica, both were about twice as far off as predicting no change. Against internal photoemission, the conduction edges of insulators other than silica lay 0.5 eV too low on silicon, on average, and 0.5 eV too high on germanium. Barriers for holes were 0.7 eV too high on average, and Al₂O₃'s and HfO₂'s on silicon 0.9 to 2.3 eV too high. Nine of the alloy channels weren't compared, SiGe among them. The channel's gap, which the barrier for electrons subtracts, is unchecked, as are the density, the permittivity and the bonds.", "properties": {}}, "caveats": ["By our own rule, a cell is partly crystallised if its cations' strongest Bragg peak is over half a perfect crystal's. Glassy ones have 0.15 to 0.4 of it, and some lie between.", "The hybrid's gaps of these glasses can miss those of real films by about 2 eV either way. Silica's is 9.9 eV against a measured 8.9 (Afanas'ev and Stesmans, 2000)."], "quench_ps": 13.8, "partly_crystallised": false, "density_g_cm3": 2.663, "optical_permittivity_zz": 3.403, "gap_ev": {"r2scan": 3.658, "hse06": 4.876, "dielectric_dependent_pbe0": 6.085, "dielectric_dependent_pbe0_with_vibrations": 5.89}, "cations": {"Si": {"anions_around": 4.0, "median_bond_angstrom": 1.625}, "Ti": {"anions_around": 4.571, "median_bond_angstrom": 1.838}}, "largest_force_left_ev_angstrom": 0.037, "structure_from_learned_potential": {"lattice_angstrom": [[11.885, 0.0, 0.0], [0.0, 11.885, 0.0], [0.0, 0.0, 11.885]], "sites_fractional": [["Si", 0.9639, 0.8103, 0.934], ["O", 0.1189, 0.9153, 0.3606], ["O", 0.5834, 0.1819, 0.9788], ["Ti", 0.3816, 0.4282, 0.3004], ["O", 0.5884, 0.1781, 0.7062], ["O", 0.118, 0.2628, 0.1565], ["O", 0.5401, 0.1898, 0.183], ["O", 0.9566, 0.323, 0.889], ["O", 0.1724, 0.0627, 0.9619], ["O", 0.482, 0.8104, 0.8462], ["O", 0.1197, 0.5106, 0.8194], ["O", 0.6896, 0.3406, 0.5631], ["O", 0.0233, 0.1188, 0.807], ["O", 0.9598, 0.1417, 0.02], ["Ti", 0.8078, 0.2769, 0.4885], ["Si", 0.1967, 0.5979, 0.7463], ["Ti", 0.5909, 0.3429, 0.6746], ["O", 0.1501, 0.9811, 0.6556], ["Si", 0.7569, 0.6419, 0.2385], ["Ti", 0.8973, 0.0251, 0.1027], ["O", 0.3485, 0.8007, 0.6271], ["Ti", 0.0846, 0.2814, 0.4981], ["Ti", 0.1263, 0.0043, 0.8236], ["O", 0.6569, 0.5628, 0.1921], ["O", 0.2834, 0.9338, 0.8149], ["O", 0.9441, 0.2693, 0.5576], ["O", 0.1342, 0.1441, 0.4564], ["Ti", 0.5264, 0.6523, 0.207], ["O", 0.2941, 0.5285, 0.6797], ["O", 0.4455, 0.3084, 0.6178], ["O", 0.0288, 0.7249, 0.4634], ["O", 0.2657, 0.7303, 0.3933], ["Ti", 0.6049, 0.0639, 0.1125], ["Ti", 0.5786, 0.8886, 0.7568], ["O", 0.8944, 0.7134, 0.6446], ["Ti", 0.3094, 0.9552, 0.6565], ["O", 0.6396, 0.0027, 0.8348], ["O", 0.999, 0.5213, 0.2532], ["O", 0.8139, 0.6017, 0.3555], ["Ti", 0.9215, 0.4964, 0.3859], ["Si", 0.804, 0.7219, 0.7472], ["O", 0.9644, 0.9914, 0.5007], ["Si", 0.9392, 0.1868, 0.8904], ["Ti", 0.6729, 0.4892, 0.8328], ["Ti", 0.4495, 0.1329, 0.3056], ["Ti", 0.8537, 0.0101, 0.399], ["O", 0.6914, 0.7922, 0.7119], ["Ti", 0.1087, 0.4015, 0.2187], ["O", 0.4672, 0.8026, 0.2221], ["O", 0.7436, 0.9054, 0.412], ["Ti", 0.0766, 0.4134, 0.9248], ["Ti", 0.3619, 0.8141, 0.4788], ["Ti", 0.4708, 0.1298, 0.6053], ["Ti", 0.1187, 0.9996, 0.4927], ["O", 0.8124, 0.1548, 0.854], ["O", 0.0884, 0.7219, 0.2066], ["O", 0.7494, 0.0396, 0.0797], ["O", 0.9325, 0.8929, 0.0385], ["O", 0.8348, 0.3721, 0.375], ["O", 0.1818, 0.3062, 0.9328], ["O", 0.4893, 0.1169, 0.4547], ["O", 0.5692, 0.4894, 0.7233], ["O", 0.3576, 0.025, 0.2411], ["O", 0.4569, 0.5685, 0.3059], ["O", 0.0574, 0.8776, 0.8598], ["O", 0.8557, 0.6648, 0.1482], ["O", 0.2899, 0.9508, 0.4927], ["O", 0.3874, 0.2711, 0.3132], ["Ti", 0.322, 0.4069, 0.5913], ["O", 0.9659, 0.531, 0.5309], ["O", 0.2551, 0.6869, 0.8323], ["O", 0.7801, 0.1394, 0.433], ["O", 0.0667, 0.4802, 0.0662], ["O", 0.7753, 0.5948, 0.7897], ["O", 0.6716, 0.7511, 0.2579], ["O", 0.3432, 0.4474, 0.4494], ["O", 0.312, 0.8384, 0.0348], ["O", 0.4883, 0.4037, 0.15], ["O", 0.6264, 0.5076, 0.9757], ["O", 0.4489, 0.3905, 0.9531], ["O", 0.5054, 0.9687, 0.0515], ["O", 0.2497, 0.4526, 0.2294], ["O", 0.5872, 0.0047, 0.2622], ["Ti", 0.1912, 0.1948, 0.035], ["Ti", 0.6631, 0.1554, 0.8448], ["O", 0.5119, 0.8314, 0.4434], ["O", 0.9081, 0.0226, 0.2547], ["O", 0.4904, 0.9744, 0.6572], ["O", 0.0131, 0.6931, 0.9814], ["Ti", 0.1238, 0.7668, 0.3504], ["O", 0.3312, 0.1133, 0.6503], ["Ti", 0.6137, 0.8726, 0.3404], ["Ti", 0.4708, 0.2707, 0.0533], ["Ti", 0.0036, 0.6302, 0.123], ["Si", 0.5052, 0.4862, 0.0363], ["O", 0.6831, 0.3346, 0.8101], ["O", 0.3416, 0.1987, 0.0612], ["O", 0.1895, 0.335, 0.5942], ["O", 0.8573, 0.79, 0.853], ["Si", 0.9991, 0.6562, 0.5782], ["O", 0.4595, 0.6092, 0.0715], ["O", 0.1099, 0.6562, 0.658], ["Ti", 0.3345, 0.8056, 0.887], ["Ti", 0.3972, 0.9102, 0.1417], ["O", 0.0699, 0.3685, 0.3724]]}, "structure_after_r2scan": {"lattice_angstrom": [[12.042, 0.182, 0.043], [0.182, 11.833, -0.107], [0.043, -0.107, 11.629]], "sites_fractional": [["Si", 0.9607, 0.8102, 0.9315], ["O", 0.1233, 0.9129, 0.3562], ["O", 0.5853, 0.1804, 0.9769], ["Ti", 0.3786, 0.4328, 0.3003], ["O", 0.5897, 0.1779, 0.705], ["O", 0.124, 0.2595, 0.1532], ["O", 0.5382, 0.1915, 0.1834], ["O", 0.9532, 0.3228, 0.884], ["O", 0.1684, 0.0582, 0.964], ["O", 0.4817, 0.8081, 0.8475], ["O", 0.118, 0.5101, 0.818], ["O", 0.6887, 0.3479, 0.5627], ["O", 0.0248, 0.1181, 0.8016], ["O", 0.9505, 0.1432, 0.0179], ["Ti", 0.8117, 0.2828, 0.4913], ["Si", 0.1945, 0.5994, 0.7507], ["Ti", 0.5908, 0.3446, 0.6765], ["O", 0.1535, 0.977, 0.6519], ["Si", 0.7551, 0.6423, 0.2385], ["Ti", 0.896, 0.0282, 0.1042], ["O", 0.3551, 0.7969, 0.6249], ["Ti", 0.0853, 0.2829, 0.5022], ["Ti", 0.1233, 0.9992, 0.821], ["O", 0.655, 0.5621, 0.2005], ["O", 0.2812, 0.931, 0.8139], ["O", 0.9455, 0.2752, 0.5626], ["O", 0.1344, 0.1433, 0.4571], ["Ti", 0.5241, 0.6536, 0.2127], ["O", 0.2949, 0.5289, 0.6849], ["O", 0.4445, 0.3091, 0.6232], ["O", 0.0313, 0.7268, 0.4627], ["O", 0.2667, 0.7258, 0.3895], ["Ti", 0.6045, 0.0622, 0.1115], ["Ti", 0.576, 0.8855, 0.7579], ["O", 0.8955, 0.7159, 0.6457], ["Ti", 0.3144, 0.9542, 0.6531], ["O", 0.6415, 0.9984, 0.835], ["O", 0.9987, 0.5193, 0.2532], ["O", 0.8134, 0.6067, 0.3585], ["Ti", 0.9205, 0.499, 0.3867], ["Si", 0.8028, 0.7219, 0.7479], ["O", 0.9662, 0.9935, 0.5049], ["Si", 0.9365, 0.1864, 0.8851], ["Ti", 0.6776, 0.4899, 0.8344], ["Ti", 0.4469, 0.1359, 0.3056], ["Ti", 0.8541, 0.0119, 0.4043], ["O", 0.6888, 0.7884, 0.7085], ["Ti", 0.1115, 0.4002, 0.2182], ["O", 0.4642, 0.8052, 0.2293], ["O", 0.7452, 0.9094, 0.4153], ["Ti", 0.075, 0.4076, 0.9182], ["Ti", 0.3672, 0.8067, 0.4733], ["Ti", 0.4659, 0.1333, 0.6101], ["Ti", 0.1174, 0.9983, 0.4914], ["O", 0.8144, 0.1518, 0.8425], ["O", 0.086, 0.7161, 0.202], ["O", 0.7492, 0.0389, 0.0812], ["O", 0.9349, 0.893, 0.042], ["O", 0.8394, 0.3728, 0.3733], ["O", 0.1811, 0.299, 0.9216], ["O", 0.4861, 0.1179, 0.4575], ["O", 0.5707, 0.4929, 0.7285], ["O", 0.3551, 0.0326, 0.2391], ["O", 0.454, 0.5716, 0.312], ["O", 0.0513, 0.8749, 0.8535], ["O", 0.8519, 0.6572, 0.1435], ["O", 0.2973, 0.9461, 0.4881], ["O", 0.3833, 0.2755, 0.3125], ["Ti", 0.319, 0.4053, 0.5943], ["O", 0.972, 0.5324, 0.5321], ["O", 0.2513, 0.6876, 0.8393], ["O", 0.7813, 0.1443, 0.4385], ["O", 0.066, 0.4761, 0.0627], ["O", 0.7782, 0.5946, 0.7902], ["O", 0.6722, 0.7561, 0.2547], ["O", 0.3361, 0.4516, 0.4518], ["O", 0.3131, 0.8429, 0.0378], ["O", 0.4873, 0.4049, 0.1516], ["O", 0.6262, 0.505, 0.9794], ["O", 0.4485, 0.3923, 0.9509], ["O", 0.5092, 0.9652, 0.0495], ["O", 0.248, 0.4563, 0.2266], ["O", 0.5829, 0.0063, 0.2641], ["Ti", 0.198, 0.1918, 0.0295], ["Ti", 0.6661, 0.15, 0.8411], ["O", 0.5183, 0.8286, 0.4486], ["O", 0.9099, 0.0272, 0.2593], ["O", 0.487, 0.9751, 0.6611], ["O", 0.0094, 0.6898, 0.9743], ["Ti", 0.1265, 0.7631, 0.3471], ["O", 0.3274, 0.1142, 0.6527], ["Ti", 0.6164, 0.8764, 0.3458], ["Ti", 0.4713, 0.2705, 0.0504], ["Ti", 0.0009, 0.6261, 0.1176], ["Si", 0.5043, 0.4864, 0.0367], ["O", 0.6856, 0.3349, 0.809], ["O", 0.3475, 0.1943, 0.0507], ["O", 0.1891, 0.3351, 0.5996], ["O", 0.8503, 0.7942, 0.856], ["Si", 0.0021, 0.6589, 0.5791], ["O", 0.4585, 0.6114, 0.0742], ["O", 0.1111, 0.6605, 0.6603], ["Ti", 0.3348, 0.805, 0.8878], ["Ti", 0.4006, 0.9137, 0.1427], ["O", 0.0749, 0.3658, 0.3724]]}, "run_times": ["r²SCAN and HSE06 on the channel's crystal in our DFT code (8 atoms): 40 s on 16 vCPUs (AMD EPYC).", "melt and quench of the insulator on the channel with PET-MAD, 10 runs (224 atoms): 943 to 1,345 s each on 16 vCPUs (AMD EPYC).", "r²SCAN relaxation of the stack in our DFT code, 10 runs (224 atoms): 167 to 336 s each on 16 vCPUs (AMD EPYC).", "melt, quench and vibrations of the glass with PET-MAD, on its energy's gradient, 6 runs (105 atoms): 3,309 to 5,382 s each on 4 vCPUs (AMD EPYC, Intel Xeon).", "r²SCAN relaxation of the glass in our DFT code, 6 runs (105 atoms): 160 to 700 s each on 16 vCPUs (AMD EPYC).", "levels of the glass in our DFT code, once with HSE06 and twice with dielectric-dependent PBE0, 6 runs (105 atoms): 289 to 649 s each on 16 vCPUs (AMD EPYC, Intel Xeon)."]}